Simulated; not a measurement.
{"formula": "Ba2AlSb2", "space_group": "Ibam", "property": "plasma frequency and Fermi velocity", "method": {"name": "r²SCAN+rVV10", "program": "The DFT code and BoltzTraP2 26.3.1", "known_error": "In our tests on 28 metals, its plasma frequencies missed the measured ones by 13% in the median and were mostly too high, most of all in the magnets Fe and FeSn, at 1.7 and 2.6 times the measured."}, "notes": ["BoltzTraP2 interpolated the bands from 4752 irreducible k-points. The sums over the Fermi surface are at 300 K, without spin–orbit coupling. The plasma frequency is Drude's, unscreened. All electrons are taken to have one mean free path λ, which isn't calculated. Correlations that make electrons heavier are left out."], "values": {"plasma_frequency_eV": 2.28, "rms_fermi_velocity_1e5_m_per_s": 3.57, "resistivity_times_mean_free_path_1e-16_ohm_m2": 36.5, "lowest_plasma_frequency_eV": 2.03, "highest_plasma_frequency_eV": 2.61, "resistivity_times_mean_free_path_along_best_axis_1e-16_ohm_m2": 34.2, "resistivity_times_mean_free_path_along_worst_axis_1e-16_ohm_m2": 39.4}, "structure": {"cell": {"a": 7.219, "b": 14.234, "c": 7.035}, "sites": [["Ba", "8j", 0.1942, 0.36, 0], ["Al", "4a", 0, 0, 0.25], ["Sb", "8j", 0.2046, 0.1123, 0]], "relaxed_in": "r²SCAN+rVV10", "starting_structure": "a calculated one from the Alexandria database"}, "ground_state": {"method": "r²SCAN+rVV10", "program": "dft", "energy_above_hull_meV_per_atom": 111, "magnetic_order": "none"}, "notes_on_the_results": {"notes": ["The plasma frequency is 2.61 eV along c, 2.15 along b and 2.03 along a, with a root mean square of 2.28. On their own k-mesh, these sums have 0.56 states per eV and atom at the Fermi level.", "The resistivity times λ is 34.2 × 10⁻¹⁶ Ω m² along c, 36.1 along b and 39.4 along a, with a harmonic mean of 36.5."]}, "run_times": {"this_property": ["r²SCAN+rVV10 single point with band energies, 12 runs (10 atoms, 128 k-points): from 13 s (bands at 258 k-points) to 84 s (bands at 2,376 k-points) on 16 vCPUs, summing to 7.8 min.", "BoltzTraP2, band interpolation and Boltzmann transport, 5 runs (10 atoms, 4 bands): from 2 s (40 irreducible k-points) to 13 s (1,634 irreducible k-points) on 4 vCPUs (Intel Xeon), summing to 22 s.", "BoltzTraP2, band interpolation and Boltzmann transport (10 atoms, 4 bands, 4,752 irreducible k-points): 71 s on 32 vCPUs (Intel Xeon).", "Together these used 2.7 vCPU-hours."]}}